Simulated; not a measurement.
{"formula": "Hg3AsS4Cl", "space_group": "P6_3mc", "property": "lattice thermal conductivity", "of": {"temperature_K": 300}, "method": {"name": "the phonons' Boltzmann equation with three-phonon, four-phonon and isotope scattering, and wave-like tunnelling between branches, on forces from r²SCAN+rVV10", "program": "The DFT code, phono3py 4.13 and FourPhonon 1.3, with our own scripts for the force constants", "known_error": "In our test of r²SCAN near 300 K on 7 crystals with such strongly damped phonons, it was typically a factor of 1.4 from the measured value, and mostly too low."}, "notes": ["The conductivity is a mean over directions, for the perfect lattice as it is at 0 K, whether or not that survives to this temperature.", "The force constants were fitted to the forces in 78 randomly displaced supercells, with Born charges found by perturbation theory with r²SCAN.", "The strongest bonds set the cubic forces' share, which says little of a loosely held atom.", "The carriers' medians are weighted by the heat that each mode carries, and that of the free path needn't be the product of the other two. These medians follow whichever modes still carry the heat, so more scattering can raise them.", "Branches are counted from the lowest at each wavevector.", "The phonons' mesh has 343 wavevectors, and a listed mode's share of the heat is that of all its equivalent wavevectors together. The modes nearest Γ also stand for the longer waves that the mesh misses, so their shares, and those of the lowest frequencies, depend on the mesh. The four-phonon rates are sampled at random, so the lifetime and share of a mode that is scattered mostly that way can be far off.", "Tunnelling between branches is in the conductivity, and is left out of the shares of the heat and of the medians.", "Wavevectors q are in the reciprocal axes of the conventional cell.", "The values leave out spin–orbit coupling.", "The remaining notes are on the crystal's structure and ground state.", "The gap in r²SCAN+rVV10 is typically 20 to 30% too narrow, by our tests."], "caution": "Some of these results are doubtful; see the notes after them.", "values": {"conductivity_W_per_m_K": 0.59, "conductivity_by_axis_W_per_m_K": {"a": 0.68, "b": 0.68, "c": 0.42}, "isotopically_pure_conductivity_W_per_m_K": 0.59, "conductivity_in_100_nm_grains_W_per_m_K": 0.49, "conductivity_by_axis_within_one_100_nm_grain_W_per_m_K": {"a": 0.57, "b": 0.57, "c": 0.33}, "frequency_below_which_heat_is_carried_in_100_nm_grains_cm-1": {"50%": 28, "90%": 96}, "percent_of_heat_by_the_lowest_three_branches_in_100_nm_grains": 42, "lattice_thermal_diffusivity_mm2_per_s": 0.37, "isochoric_heat_capacity_MJ_per_m3_K": 1.6, "heat_carriers": {"median_free_path_nm": 20, "median_speed_km_per_s": 1.3, "median_lifetime_ps": 10, "percent_of_heat_capacity_that_carries_half_the_heat": 0.54}, "frequency_below_which_heat_is_carried_cm-1": {"50%": 26, "90%": 75}, "percent_of_heat_by_frequency_cm-1": {"0 to 50": 86, "50 to 100": 6, "100 to 150": 1, "150 to 200": 0, "200 to 250": 1, "250 to 300": 1, "over 300": 4}, "percent_of_heat_by_branch": {"1": 26, "2": 20, "3": 3, "4": 1, "5": 5, "6": 1, "7 to 54": 43}, "modes_that_carry_the_most_heat": [{"branch": 1, "at": "q = (1/7, 0, 1/7)", "equivalent_wavevectors": 12, "frequency_cm-1": 13, "speed_km_per_s": 1.4, "lifetime_ps": 38, "percent_of_heat": 7.9}, {"branch": 2, "at": "q = (1/7, 0, 0)", "equivalent_wavevectors": 6, "frequency_cm-1": 13, "speed_km_per_s": 1.6, "lifetime_ps": 40, "percent_of_heat": 7.5}, {"branch": 7, "at": "q = (1/7, 0, 1/7)", "equivalent_wavevectors": 12, "frequency_cm-1": 28, "speed_km_per_s": 2.9, "lifetime_ps": 7.3, "percent_of_heat": 6.9}, {"branch": 1, "at": "q = (1/7, 0, 0)", "equivalent_wavevectors": 6, "frequency_cm-1": 10, "speed_km_per_s": 1.3, "lifetime_ps": 39, "percent_of_heat": 5.0}, {"branch": 2, "at": "q = (1/7, 0, 1/7)", "equivalent_wavevectors": 12, "frequency_cm-1": 15, "speed_km_per_s": 1.4, "lifetime_ps": 20, "percent_of_heat": 4.8}, {"branch": 11, "at": "q = (1/7, 1/7, 1/7)", "equivalent_wavevectors": 12, "frequency_cm-1": 43, "speed_km_per_s": 2.1, "lifetime_ps": 10, "percent_of_heat": 4.2}, {"branch": 5, "at": "q = (1/7, 0, 0)", "equivalent_wavevectors": 6, "frequency_cm-1": 26, "speed_km_per_s": 3.2, "lifetime_ps": 5.2, "percent_of_heat": 3.7}, {"branch": 1, "at": "q = (1/7, 0, 2/7)", "equivalent_wavevectors": 12, "frequency_cm-1": 18, "speed_km_per_s": 1.3, "lifetime_ps": 22, "percent_of_heat": 3.4}], "heat_capacity_weighted_anharmonic_linewidth_percent_of_frequency": 6.9, "that_linewidth_without_four_phonon_scattering_percent": 4.0, "cubic_forces_at_classical_thermal_displacements_percent_of_harmonic": 21, "four_phonon_percent_of_heat_carrying_phonons_scattering": 40, "tunnelling_percent_of_conductivity": 22}, "structure": {"cell": {"a": 7.485, "c": 8.941}, "sites": [["Hg", "6c", 0.4962, 0.5038, 0], ["As", "2a", 0, 0, 0.0208], ["S", "2b", "1/3", "2/3", 0.1411], ["S", "6c", 0.1483, 0.8517, 0.3829], ["Cl", "2b", "1/3", "2/3", 0.718]], "relaxed_in": "r²SCAN+rVV10", "starting_structure": "a measured one from the Crystallography Open Database"}, "ground_state": {"method": "r²SCAN+rVV10", "program": "dft", "energy_above_hull_meV_per_atom": 8, "magnetic_order": "none"}, "notes_on_the_results": {"notes": ["The conductivity would be 77% higher without four-phonon scattering, and unchanged in the relaxation-time approximation.", "Our own correction for the longest sound waves, which phono3py's mesh samples poorly, gives 14% of the conductivity.", "The grains' walls are taken to scatter every phonon. The conductivity in grains includes 0.13 W/(m K) of tunnelling, which was calculated again with the walls' scattering added to the modes' widths. The values by axis within one grain include tunnelling.", "Tunnelling isn't calculated again for the mean values without four-phonon scattering and with one isotope of each element, but is held at 0.13 W/(m K).", "By the fitted force constants, the lowest optical mode at Γ is 22 cm⁻¹, with 96% of its kinetic energy on Hg; and the lowest mode of the waves that double the cell, at A, is 21 cm⁻¹, moving the atoms mostly perpendicular to c, with 87% of its kinetic energy on Hg. Under 40 cm⁻¹ the fit can be off by tens of cm⁻¹, and can hide a weak instability. A mode can be low because its atoms are heavy, so these shares needn't show which atom is held most loosely.", "At 300 K its phonons are strongly damped. Heat then also shifts their frequencies, which is left out, and can change the value by a third or more.", "A separate calculation of its harmonic spectrum, by frozen waves, found no imaginary mode at its own wavevectors."]}, "run_times": {"this_property": ["Drawing of randomly displaced supercells: 2 s on 4 vCPUs (AMD EPYC).", "r²SCAN+rVV10 single point, 82 runs: from 13 s (54 atoms, 6 k-points) to 50 s (90 atoms, 6 k-points) on 16 vCPUs (AMD EPYC), summing to 34 min.", "r²SCAN DFPT permittivity and Born charges with their ground state (18 atoms, 48 k-points, 100-point k-mesh for the density and further k-points of its own for the field's response): 56 s on 16 vCPUs (AMD EPYC).", "phono3py and FourPhonon, phonon Boltzmann transport with three-phonon scattering and randomly sampled four-phonon processes, after a fit of force constants to given forces (18 atoms, 343 three-phonon q-points): 2.8 min on 16 vCPUs (AMD EPYC).", "Together these used 10 vCPU-hours."]}}